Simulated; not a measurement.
{"formula": "Cu3Sn4", "space_group": "C2/m", "property": "electric field gradients and quadrupole couplings", "method": {"name": "r²SCAN", "program": "dft", "known_error": "In our tests on 74 crystals, 83 quadrupole couplings of various elements lay typically 10% from the measured ones, and within 25% four times in five, though small ones can be far off."}, "notes": ["The gradients are for atoms at rest. Vzz is the tensor's principal value of largest size. A coupling is the size of eQVzz/h, for the isotope's tabulated quadrupole moment Q (Stone, IAEA, INDC(NDS)-0833, 2021). A site's number counts its element's sites in the structure's order.", "Spin–orbit coupling is left out, which can move the gradients at and beside Sn. In our tests it moved some heavy elements' by next to nothing, and Bi's in Bi₂Se₃ by over half.", "The remaining notes are on the crystal's structure and ground state.", "r²SCAN puts grey tin, the reference for Sn, about 0.1 eV per atom too far below white tin, the metal (against the real difference in Mehl et al., arXiv:2010.07168). So a metal's formation energy can be about 0.1 eV too high for each Sn atom, as our fit to measured intermetallics also finds, with a wide scatter. That changes its energy above the hull only where elemental Sn is a competing phase."], "caution": "Some of these results are doubtful; see the notes after them.", "values": {"sites": {"Cu1": {"Vzz_1e21_V_per_m2": -0.83, "asymmetry": 0.28, "Vzz_axis": "towards a neighbouring Cu", "isotope": "63Cu", "quadrupole_coupling_size_MHz": 4.42, "highest_NQR_line_MHz": 2.24}, "Cu2": {"Vzz_1e21_V_per_m2": 1.09, "asymmetry": 0.12, "Vzz_axis": "at 69° to its shortest bond (to Cu)", "isotope": "63Cu", "quadrupole_coupling_size_MHz": 5.81, "highest_NQR_line_MHz": 2.91}, "Sn1": {"Vzz_1e21_V_per_m2": -7.2, "asymmetry": 0.31}, "Sn2": {"Vzz_1e21_V_per_m2": -6.69, "asymmetry": 0.37}}}, "structure": {"cell": {"a": 12.5, "b": 4.225, "c": 5.472, "beta": 107.55}, "sites": [["Cu", "2a", 0, 0, 0], ["Cu", "4i", 0.2135, 0, 0.3467], ["Sn", "4i", 0.1742, 0, 0.8187], ["Sn", "4i", 0.4345, 0, 0.6866]], "relaxed_in": "r²SCAN", "starting_structure": "a calculated one from the Alexandria database"}, "ground_state": {"method": "r²SCAN", "program": "dft", "energy_above_hull_meV_per_atom": 78, "magnetic_order": "none"}, "notes_on_the_results": {"notes": ["At Cu1, a coarser mesh of k-points changes the gradient by 5%.", "At Cu2, a coarser mesh of k-points changes the gradient by 8%.", "By Löwdin's projections, Cu1's d orbitals hold 9.72 electrons, and dxy + dx²−y² − (dxz + dyz)/2 − dz² is −0.02, with z along the axis of Vzz; Cu2's d orbitals hold 9.74 electrons, and dxy + dx²−y² − (dxz + dyz)/2 − dz² is +0.01, with z along the axis of Vzz. These counts move charge from anions to cations, so they compare only between sites with like neighbours, and to about 0.03 electron. A positive imbalance makes Vzz more positive, but uneven p orbitals, which aren't counted, often outweigh it.", "At Sn1 and Sn2, a coarser mesh of k-points may change the gradient by up to a quarter, or by 0.04 × 10²¹ V/m² where it is small."]}, "run_times": {"this_property": ["r²SCAN single point with electric field gradients, 2 runs (7 atoms): 25 s (1,500 k-points) and 53 s (3,120 k-points) on 16 vCPUs (AMD EPYC).", "r²SCAN single point (7 atoms, 720 k-points): 17 s on 16 vCPUs (AMD EPYC).", "Together these used 25 vCPU-minutes."]}}